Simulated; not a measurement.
{"formula": "C12H14I2N2", "space_group": "P2_1/c", "property": "refractive index and optical absorption", "method": {"name": "r²SCAN+rVV10 by independent particles, moved to HSE06's gap, without excitons, local fields, phonons or spin–orbit coupling", "program": "dft", "known_error": "In our tests on three crystals of molecules or rare-gas atoms the refractive index was 6 to 9% too high, partly because their relaxed cells are denser than the measured ones."}, "notes": ["Local fields, which are strong in a molecule or a molecular ion, would lower the index most along its bonds, and can halve the birefringence. If p, d or f levels of I form a band edge, spin–orbit coupling mixes them, which can brighten a weak or forbidden transition, though not one that parity forbids, and can shrink the spread between polarisations.", "The onsets rest on HSE06's gap, which is too narrow in such crystals, and leave out excitons, which lower a real edge and so take back much of that error, or reverse it. In our two tests, that gap lay 0.3 and 0.4 eV above the measured edge of absorption.", "Coordinates of k are in the reciprocal axes of the conventional cell.", "The remaining notes are on the crystal's structure and ground state.", "With spin–orbit coupling a gap in r²SCAN+rVV10 is usually too narrow, so it needn't be nearer the real one than the gap without."], "caution": "Some of these results are doubtful; see the notes after them.", "structure": {"cell": {"a": 6.159, "b": 7.868, "c": 14.256, "beta": 96.15}, "sites": [["C", "4e", 0.0899, 0.2069, 0.0288], ["C", "4e", 0.1355, 0.1703, 0.8692], ["C", "4e", 0.1724, 0.6635, 0.0908], ["C", "4e", 0.2777, 0.1169, 0.0555], ["C", "4e", 0.321, 0.0749, 0.8922], ["C", "4e", 0.399, 0.0481, 0.9868], ["H", "4e", -0.012, 0.2394, 0.579], ["H", "4e", 0.0685, 0.1954, 0.7973], ["H", "4e", 0.1185, 0.547, 0.1229], ["H", "4e", 0.2549, 0.6348, 0.0289], ["H", "4e", 0.2792, 0.732, 0.144], ["H", "4e", 0.3246, 0.1009, 0.1304], ["H", "4e", 0.4039, 0.0267, 0.8344], ["N", "4e", 0.0218, 0.2327, 0.937], ["I", "4e", 0.3317, 0.5772, 0.8229]], "relaxed_in": "r²SCAN+rVV10", "starting_structure": "a measured one from the Crystallography Open Database"}, "values": {"refractive_index_at_long_wavelengths": 1.97, "electronic_permittivity": 3.88, "refractive_index_at_589_nm": 2.59, "refractive_index_at_589_nm_by_polarisation": {"at 27° from a": 2.17, "along b": 2.47, "at 33° from c": 3.07}, "birefringence_at_long_wavelengths": 0.174, "birefringence_at_589_nm": 0.903, "abbe_number": null, "onset_of_direct_absorption_at_1_per_μm_eV": 1.97, "onset_above_band_gap_eV": 0.04, "onset_of_direct_absorption_at_10_per_μm_eV": 2.11, "direct_absorption_at_589_nm_per_μm": 8.9, "efficiency_of_an_ideal_solar_cell_0.5_μm_thick_by_direct_absorption_percent": 16.9}, "ground_state": {"method": "r²SCAN+rVV10", "program": "dft", "energy_above_hull_meV_per_atom": 192, "magnetic_order": "none"}, "notes_on_the_results": {"notes": ["Every transition is moved up by 0.57 eV, which makes the least direct gap 1.96 eV, as in HSE06. The band gap in HSE06 is 1.94 eV, and without phonons nothing is absorbed between the two.", "The transition across r²SCAN+rVV10's least direct gap, at the zone-boundary point k = (0.5, 0, 0), is weak: its Kane energy 2|p|²/m is 0.09 eV, as a mean over polarisations. That is summed over the 2 transitions within about 0.03 eV of the lowest. The first transition at that point whose mean Kane energy is 1 eV or more lies 2.50 eV higher.", "Some polarisation reaches 1 per μm at 1.96 eV, and at 2.10 eV all of them do, a spread of 0.13 eV. The first polarisation lies perpendicular to the ab plane and the last at 12° from a, 78° apart.", "Up to 9 eV, the mean ε₂, smoothed by 0.1 eV, has peaks of 2.8 at 2.2 eV, 5.9 at 4.3 eV, 4.8 at 6.4 eV and 3.7 at 7.5 eV.", "Light of 589 nm lies above the direct gap, so the index there is the real part of a complex one, which we haven't tested and which can change fast with the wavelength. The mean index doesn't rise from 656 nm to 486, where it is 2.26 and 1.41, so it has no Abbe number.", "Sunlight (AM1.5G) offers 16.1 mA/cm² above the band gap of 1.94 eV, of which a film 500 nm thick on a mirror, with no reflection at its front, absorbs 11.3. With only the radiative loss of a perfect absorber with that gap, a film's efficiency would be 16.9%.", "Spin–orbit coupling, which is left out, narrows the least direct gap by 0.20 eV, and may move the onsets by as much. The absorption at 589 nm could then be much stronger.", "The remaining notes are on the crystal's structure and ground state.", "In our tests on crystals of molecules, so narrow a gap in r²SCAN+rVV10 was typically 25 to 40% narrower than HSE06's, which may itself be too narrow."]}, "run_times": {"this_property": ["HSE06 single point with band energies (60 atoms, 16 k-points, bands at 6 k-points): 50 s on 32 vCPUs (Intel Xeon).", "r²SCAN+rVV10 single point with independent-particle optics (60 atoms, 24 k-points, 12-point k-mesh for the optics, 263 bands, k·p interpolation between the k-points): 24 s on 16 vCPUs (AMD EPYC).", "r²SCAN+rVV10 single point with independent-particle optics (60 atoms, 24 k-points, 1 k-point for the optics, 74 empty bands): 20 s on 16 vCPUs (AMD EPYC).", "Together these used 38 vCPU-minutes."]}}